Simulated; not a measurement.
{"formula": "La2CoRu", "space_group": "P2_1/m", "property": "magnetic ground state among collinear orders", "method": {"name": "r²SCAN", "program": "dft", "known_error": "On metals of V to Ni other than oxides and halides in our tests, it told rightly whether a magnet has a net moment or is an antiferromagnet in 82 of 96, made strong magnets' net moments 14% too large on average, and gave moments to 13 of 22 that have no magnetic order. Its competing phases and elements may have used any of our builds. Put on one zero, their energies agreed within 0.13 meV per atom in nine of ten, but about one magnetic run in fifty ended in another state."}, "notes": ["The moments are spins alone, and a site's is that within a sphere whose radius is about 0.4 of its atom's shortest bond.", "A label such as La1 counts that element's sites, in the structure's order.", "r²SCAN puts the magnetic metals Cr, Fe and Co too low in energy beside many of their compounds, so one that has been made can seem unstable, most of all where that element is among its competing phases.", "Plain r²SCAN's moments in the antiferromagnetic metals that we tested were about right where the measured ones are large, but 1 to 2 μB too high where those are about 2 μB or less. Plain r²SCAN also gives moments, small or large, to many metals that have no magnetic order."], "caution": "Some of these results are doubtful; see the notes after them.", "values": {"magnetic_order": "antiferromagnetic", "kind_of_order_is_decided_in_this_method": true, "net_moment_μB_per_formula_unit": 0.0, "site_moments_μB": {"La1": [0.07, -0.07], "La2": [0.1, -0.1], "Co": [1.67, -1.67], "Ru": [0.51, -0.51]}, "list_of_orders": [{"order": "the ground state's order (spins opposed in none of the Co–Co pairs at 4.08 Å, none at 4.78 Å, all at 5.53 Å and all at 6.19 Å)", "energy_meV_per_magnetic_atom": -12.8}, {"order": "spins opposed in none of the Co–Co pairs at 4.08 Å, half at 4.78 Å, all at 5.53 Å and all at 6.19 Å", "energy_meV_per_magnetic_atom": -9.4}, {"order": "parallel spins", "energy_meV_per_magnetic_atom": 0}, {"order": "spins opposed in none of the Co–Co pairs at 4.08 Å, half at 4.78 Å, all at 5.53 Å and none at 6.19 Å", "energy_meV_per_magnetic_atom": 2.4}, {"order": "spins opposed in all of the Co–Co pairs at 4.08 Å, half at 4.78 Å, half at 5.53 Å and none at 6.19 Å", "energy_meV_per_magnetic_atom": 55}]}, "structure": {"cell": {"a": 6.213, "b": 4.085, "c": 8.548, "beta": 113.83}, "sites": [["La", "2e", 0.2044, 0.25, 0.4264], ["La", "2e", 0.7113, 0.25, 0.9331], ["Co", "2e", 0.6743, 0.25, 0.2765], ["Ru", "2e", 0.1608, 0.25, 0.7773]], "relaxed_in": "r²SCAN", "starting_structure": "a calculated one from the Alexandria database"}, "ground_state": {"method": "r²SCAN", "program": "dft", "energy_above_hull_meV_per_atom": 165}, "notes_on_the_results": {"notes": ["By their coarse meshes of k-points, the list's energies can be several meV off.", "Spins are parallel out to 4.79 Å, and opposed in all of the Co–Co pairs at 5.49 Å and in all at 6.21 Å. The spins form (1 0 −1) layers 1.2 to 4.7 Å apart, two up and two down.", "This is the lowest state found from 17 collinear starts. The list's distances and energies, per Co, are from rougher runs with fewer k-points, on the structure relaxed from parallel spins. With the two compared states relaxed and with the full k-points, this state lies 17.6 meV per Co below parallel spins. The list leaves out further states, from +7.4 up."]}}